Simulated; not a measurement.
{"formula": "TiAuZn4", "space_group": "P6/mmm", "property": "plasma frequency and Fermi velocity", "method": {"name": "r²SCAN", "program": "The DFT code and BoltzTraP2 26.3.1", "known_error": "In our tests on 28 metals, its plasma frequencies missed the measured ones by 13% in the median and were mostly too high, most of all in the magnets Fe and FeSn, at 1.7 and 2.6 times the measured."}, "notes": ["BoltzTraP2 interpolated the bands from 1323 irreducible k-points. The sums over the Fermi surface are at 300 K, without spin–orbit coupling, averaged over magnetic domains. The plasma frequency is Drude's, unscreened. All electrons are taken to have one mean free path λ, which isn't calculated. Correlations that make electrons heavier are left out.", "These are the figures of the magnetic order that is given, and can change much with that order."], "caution": "The crystal's structure or ground state is in some doubt; see the notes after the results.", "values": {"plasma_frequency_eV": 3.71, "rms_fermi_velocity_1e5_m_per_s": 4.37, "resistivity_times_mean_free_path_1e-16_ohm_m2": 17.1, "lowest_plasma_frequency_eV": 3.33, "highest_plasma_frequency_eV": 4.36, "resistivity_times_mean_free_path_along_best_axis_1e-16_ohm_m2": 13.1, "resistivity_times_mean_free_path_along_worst_axis_1e-16_ohm_m2": 20.2}, "structure": {"cell": {"a": 4.263, "c": 5.708}, "sites": [["Ti", "1a", 0, 0, 0], ["Au", "1b", 0, 0, 0.5], ["Zn", "4h", "1/3", "2/3", 0.2425]], "relaxed_in": "r²SCAN", "starting_structure": "a calculated one from the Alexandria database"}, "ground_state": {"method": "r²SCAN", "program": "dft", "energy_above_hull_meV_per_atom": 30, "magnetic_order": "antiferromagnetic"}, "notes_on_the_results": {"notes": ["The plasma frequency is 3.33 eV in the ab plane and 4.36 along c, with a root mean square of 3.71. On their own k-mesh, these sums have 0.41 states per eV and atom at the Fermi level.", "The resistivity times λ is 20.2 × 10⁻¹⁶ Ω m² in the ab plane and 13.1 along c, with a harmonic mean of 17.1.", "The remaining notes are on the crystal's structure and ground state.", "Only some starts reach its moments, and DFT often gives such a metal moments that the real one lacks, so this one's may not be real."]}, "run_times": {"this_property": ["r²SCAN single point with band energies, 8 runs (12 atoms, 648 k-points, spin-polarised): from 22 s (bands at 84 k-points) to 47 s (bands at 661 k-points) on 16 vCPUs (AMD EPYC), summing to 5.0 min.", "BoltzTraP2, band interpolation and Boltzmann transport, 4 runs (12 atoms, 12 bands): from 6 s (84 irreducible k-points) to 18 s (1,323 irreducible k-points) on 4 vCPUs (AMD EPYC), summing to 40 s.", "Together these used 82 vCPU-minutes."]}}